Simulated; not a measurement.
{"formula": "Hf2SnSb3", "space_group": "P-4m2", "property": "Mössbauer parameters", "of": {"nucleus": "119Sn"}, "method": {"name": "r²SCAN", "program": "dft", "known_error": "In our tests its isomer shifts missed 27 measured ones by 0.12 mm/s on average, and its splittings were typically a quarter off, and too large for tin(II)."}, "notes": ["The parameters are for atoms at rest. Velocities are for the γ ray of 23.87 keV. The splitting has the sign of eQVzz, for the excited level's tabulated quadrupole moment Q of −132 mb (Stone, IAEA, INDC(NDS)-0833, 2021).", "The isomer shift is against CaSnO₃ or SnO₂, from the density at the nucleus by a straight line that is fitted to the measured shifts of 27 sites. How well it ranks similar crystals hasn't been tested.", "Spin–orbit coupling is left out, which can move the gradients at and beside Hf, Sn and Sb. In our tests it moved some heavy elements' by next to nothing, and Bi's in Bi₂Se₃ by over half.", "The remaining notes are on the crystal's structure and ground state.", "r²SCAN puts grey tin, the reference for Sn, about 0.1 eV per atom too far below white tin, the metal (against the real difference in Mehl et al., arXiv:2010.07168). So a metal's formation energy can be about 0.1 eV too high for each Sn atom, as our fit to measured intermetallics also finds, with a wide scatter. That changes its energy above the hull only where elemental Sn is a competing phase."], "values": {"sites": {"Sn": {"isomer_shift_mm_per_s": 2.0, "quadrupole_splitting_mm_per_s": 2.16, "Vzz_1e21_V_per_m2": -26.0, "asymmetry": 0, "Vzz_axis": "along c"}}}, "structure": {"cell": {"a": 4.063, "c": 8.662}, "sites": [["Hf", "2g", 0, 0.5, 0.2661], ["Sn", "1a", 0, 0, 0], ["Sb", "1b", 0.5, 0.5, 0], ["Sb", "2g", 0, 0.5, 0.6143]], "relaxed_in": "r²SCAN", "starting_structure": "a calculated one, made by putting other elements into a structure from the Materials Project or the Crystallography Open Database and relaxing it with the learned potential PET-OMat"}, "ground_state": {"method": "r²SCAN", "program": "dft", "energy_above_hull_meV_per_atom": 37, "magnetic_order": "none"}, "notes_on_the_results": {"notes": ["By Löwdin's projections, Sn's valence shell holds 1.39 s and 2.77 p electrons, of which the p orbital along the axis of Vzz holds 1.17 electrons, and the two across it 0.80 each on average. These counts move charge from anions to cations, so they compare only between sites with like neighbours, and to about 0.03 electron. In our tests such counts followed large changes of a gradient, but not always those of about 10%. In a few test crystals an s electron was worth about +3.6 mm/s of shift, and a p electron −0.4."]}, "run_times": {"this_property": ["r²SCAN single point with electric field gradients (6 atoms, 2,700 k-points): 17 s on 16 vCPUs (AMD EPYC).", "r²SCAN single point with electric field gradients (6 atoms, 1,210 k-points): 29 s on 4 vCPUs (AMD EPYC).", "r²SCAN single point (6 atoms, 576 k-points): 30 s on 4 vCPUs (AMD EPYC).", "Together these used 8.5 vCPU-minutes."]}}